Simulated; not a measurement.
{"formula": "LaGdCu2O2Te2", "space_group": "P4mm", "property": "relaxed structure and formation energy", "method": {"name": "r²SCAN", "program": "dft", "known_error": "On compounds other than oxides and halides in our tests, it missed measured formation enthalpies by 0.06 eV per atom and volumes by 1.6% on average. Its competing phases and elements may have used any of our builds. Put on one zero, their energies agreed within 0.13 meV per atom in nine of ten, but about one magnetic run in fifty ended in another state."}, "notes": ["A learned potential took the relaxation's first steps, and DFT finished it. No distortion of lower symmetry was looked for, except any that an order of spins or orbitals brings, so the crystal may be unstable against one.", "The values with spin–orbit coupling rest on a further run, with no atom moved and the spins started along c. All the others leave it out.", "The hull is built from a list of measured and predicted phases of these elements, in the same method. Most of those were relaxed by a learned potential and then loosely by DFT, which in a few left the potential's cell as it was.", "In our tests the cohesive energies of 22 transition metals missed by 0.4 eV per atom on average, and a compound carries its elements' errors in proportion.", "A label such as Te1 counts that element's sites, in the structure's order.", "Our list of phases has no other structure of this formula, so none was compared.", "Its gap is called direct or indirect in the zone of the magnetic cell, which is twice as large as the crystal's primitive cell and folds its bands.", "The gap in r²SCAN is typically 20 to 30% too narrow, by our tests.", "With spin–orbit coupling a gap in r²SCAN is usually too narrow, so it needn't be nearer the real one than the gap without.", "r²SCAN can choose the wrong magnetic order, or give one to a crystal that really has none."], "structure": {"cell": {"a": 4.099, "c": 9.388}, "sites": [["La", "1a", 0, 0, 0], ["Gd", "1b", 0.5, 0.5, 0.2443], ["Cu", "2c", 0.5, 0, 0.6214], ["O", "2c", 0.5, 0, 0.1308], ["Te", "1a", 0, 0, 0.4431], ["Te", "1b", 0.5, 0.5, 0.7991]], "relaxed_in": "r²SCAN", "before_relaxation": {"source": "a calculated one from the Open Quantum Materials Database", "space_group": "P4mm", "cell": {"a": 4.096, "c": 9.372}, "sites": [["La", "1a", 0, 0, 0], ["Gd", "1b", 0.5, 0.5, 0.244], ["Cu", "2c", 0.5, 0, 0.6258], ["O", "2c", 0.5, 0, 0.1309], ["Te", "1a", 0, 0, 0.4433], ["Te", "1b", 0.5, 0.5, 0.8044]]}}, "values": {"formation_energy_eV_per_atom": -2.027, "energy_above_hull_meV_per_atom": 29, "cohesive_energy_eV_per_atom": 5.27, "band_gap_eV": 1.53, "gap_is_direct": true, "least_direct_gap_eV": 1.53, "density_g_per_cm3": 7.48, "volume_Å3_per_atom": 19.72, "magnetic_order": "antiferromagnetic", "kind_of_order_is_decided_in_this_method": true, "net_moment_μB_per_formula_unit": 0.0, "formation_energy_with_spin_orbit_eV_per_atom": -2.022, "band_gap_with_spin_orbit_eV": 1.33, "dimensions_of_bonding": 3, "is_polar": true, "nearest_neighbours_Å": {"Gd–O": 2.31, "La–O": 2.39, "Cu–Te": 2.64}, "neighbours": {"La": "4 O at 2.39 Å and 4 Te at 3.46 Å [LaO₄Te₄ square antiprism; 1 more Te at 4.16 Å]", "Gd": "4 O at 2.31 Å and 4 Te at 3.45 Å [GdO₄Te₄ square antiprism; 1 more Te at 4.18 Å]", "Cu": "4 Te (2 at 2.64 and 2 at 2.65 Å) and 4 Cu at 2.90 Å [CuTe₄ tetrahedron, angles 102 to 114°]", "O": "2 Gd at 2.31 Å and 2 La at 2.39 Å", "Te1": "4 Cu at 2.65 Å and 4 Gd at 3.45 Å", "Te2": "4 Cu at 2.64 Å and 4 La at 3.46 Å"}, "shortest_distances_of_other_pairs_Å": {"La–Gd": 3.7}, "lowest_mixture_of_other_formulas": [{"formula": "Cu7Te4", "space_group": "P-3m1", "share_of_atoms": 0.344, "formation_energy_eV_per_atom": -0.081, "structure_is_from": "OQMD"}, {"formula": "Gd2O2Te", "space_group": "I4/mmm", "share_of_atoms": 0.312, "formation_energy_eV_per_atom": -3.189, "structure_is_from": "the Materials Project"}, {"formula": "La2O2Te", "space_group": "I4/mmm", "share_of_atoms": 0.312, "formation_energy_eV_per_atom": -3.302, "structure_is_from": "the Materials Project"}, {"formula": "Cu", "share_of_atoms": 0.031}], "energy_above_that_mixture_meV_per_atom": 29}, "notes_on_the_results": {"notes": ["Through its 4 O and 4 Te, La shares faces with 4 La, edges with 4 Gd and 4 Cu, and corners with 4 La and 8 Cu. Through its 4 O and 4 Te, Gd shares faces with 4 Gd, edges with 4 La and 4 Cu, and corners with 4 Gd and 8 Cu. Through its 4 Te, Cu shares edges with 2 La, 2 Gd and 4 Cu, and corners with 4 La, 4 Gd and 4 Cu (Cu–Te–Cu 102°).", "The formation energy is relative to double hcp La, ferromagnetic hcp Gd, fcc Cu, O₂ molecules and trigonal Te."]}, "run_times": {"relaxation_and_ground_state": ["The learned potential PET-OMat, first guess at the structure, which DFT may not use (8 atoms): 7 s on 4 vCPUs (AMD EPYC).", "r²SCAN single point, 9 runs (spin-polarised): from 7 s (8 atoms, 64 k-points, light settings) to 74 s (16 atoms, 128 k-points) on 4 vCPUs, summing to 4.8 min.", "r²SCAN relaxation (8 atoms, 64 k-points, spin-polarised, 6 steps): 21 s on 4 vCPUs (AMD EPYC).", "r²SCAN single point with band energies, 4 runs (16 atoms, 128 k-points, spin-polarised): from 11 s (bands at 4 k-points) to 27 s (bands at 6 k-points) on 16 vCPUs, summing to 73 s.", "r²SCAN single point with band energies (16 atoms, 36 k-points, bands at 10 k-points, spin-polarised): 50 s on 4 vCPUs (Intel Xeon).", "r²SCAN+SOC single point with band energies, 2 runs (16 atoms, 36 k-points): 16 s (bands at 10 k-points) and 20 s (with a search for the band edges over many further k-points) on 16 vCPUs (AMD EPYC).", "Together these used 53 vCPU-minutes."]}}